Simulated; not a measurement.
{"material": "amorphous Ga₂O₃", "defect": "interstitial Cu", "method": "These results are calculated by density functional theory, in the hybrid HSE06 unless a key names another functional. The film is modelled by 6 periodic cells, with no surface, which were chosen from 8 for a low energy and a wide gap. First the learned potential PET-MAD-S 1.6 quenched them from the melt at about 50 K/ps, with springs to keep hot anions from pairing. r²SCAN then aged each by keeping whichever of over 100 local disturbances lowered it, and r²SCAN+rVV10 relaxed it to zero stress. Plain r²SCAN then relaxed its atoms once more. Each site is a random hollow of a cell. The film only relaxes about the defect, and isn't melted or annealed with it, so an impurity that was there during growth may be bonded otherwise. The search can move the defect by a bond or more, and to another place at each charge. Our plane-wave PAW DFT code relaxed each charge at fixed volume and spin, first in r²SCAN (500 eV) from distorted starts and from the neighbouring charges' structures, and then in HSE06 (450 eV) from the best of those, at the k-point (¼, ¼, ¼), with Γ too for the band edges. Spin–orbit coupling and zero-point motion are left out. Charged cells have Kumagai and Oba's correction, and vertical levels that of Gake et al., both in our own code, with the film's dielectric constants from perturbation theory in r²SCAN, at Γ in one to three of its cells.", "known_error": "In our tests, mostly on vacancies, H and main-group guests in oxides and nitrides, a site's thermodynamic level in HSE06 moved by 0.05 eV in VASP at the same structures (root mean square), by 0.2 in a cell four times as large, and by 0.2 with 60% more starts, which moved a mean of six sites by 0.1. Most hardly moved, and a few by 1 eV or more. Those starts moved HSE06's vertical levels by 0.4 eV, and formation energies in both HSE06 and r²SCAN by 0.2, apart from two sites in Si₃N₄. Where we compared them, HSE06's gaps of such cells lay from about 1.5 eV under measured ones (SiO₂ and AlN) to about 1 over (Nb₂O₅), so whether a level near an edge is in a real film's gap isn't settled.", "check_against_measurements": "In HSE06, eleven vertical levels in amorphous oxides were 0.9 eV from measured absorption, photoemission and detrapping energies (root mean square), which misses our bar of 0.6, though an absorption also has the attraction that these leave out. The error in a change was 1.2 eV, against 2.1 for predicting none. HSE06's thermodynamic levels in two silicate glasses failed against redox potentials in melts: under 80% of pairs were in order, and changes were worse than predicting none. A melt compensates each charge and these cells don't, and the errors follow the defect's charge, by about 1 eV for each unit.", "definitions": "A level is the Fermi level at which two relaxed charges are equal in energy, whatever barrier lies between them. A vertical level keeps the atoms of its first charge, and has no attraction between electron and hole. Each method's edges are its own highest filled and lowest empty levels of the same cell with nothing added. They can be tail states, and they and the film's own traps can lie on the miscoordinated atoms that a fast quench leaves. U is the level at which a charge gains an electron less that at which it loses one. It is given only at sites where every carrier is on or beside the defect, and the spin on the Cu changes in both steps with no bond between anions made or broken, so its mean needn't be the difference of the mean levels. A carrier counts as spread if under about half of it lies in a sphere of 15 atoms' volume. So small a cell can't hold a shallow, hydrogen-like state. A state with no unpaired electron is spin-restricted. Each method has its own state of each charge, which is the lowest that it found, except that one with a spread carrier has to be 0.7 eV lower to count, and one with a carrier trapped elsewhere 0.5 eV. Charges that weren't tried can be lower, as the film itself can trap further carriers. A bond is any contact within 0.45 Å of the covalent radii's sum that no third atom bridges at over 80°. Formation energies have the Fermi level at the method's own valence edge, and exchange atoms with fcc Cu. They leave out what the glass itself gained, where undoing the defect shows a gain. If the Cu held all the change, its formal valence would be the charge. An atom's spin or share is that in its Voronoi cell.", "charges_tried": ["+3", "+2", "+1", "0", "−1"], "site": "5 of 6", "place_angstrom": [0.63, 0.81, 6.64], "the_host_cells_atoms_by_number_of_bonds_in_r2scan": {"Ga": {"4": 17, "5": 22, "6": 3}, "O": {"2": 1, "3": 54, "4": 8}}, "structure_before_relaxing_made_from_the_r2scan_host": {"lattice_angstrom": [[10.882, 0.037, -0.084], [0.038, 10.499, -0.013], [-0.081, -0.012, 10.532]], "positions_angstrom": {"Ga1": [6.39, 2.27, 8.42], "Ga2": [7.03, 3.82, 4.78], "Ga3": [2.25, 4.35, 4.91], "Ga4": [0.13, 8.71, 8.74], "Ga5": [3.5, 2.39, 10.21], "Ga6": [4.71, 9.32, 2.86], "Ga7": [4.74, 5.57, 3.38], "Ga8": [6.81, 8.85, 5.44], "Ga9": [7.49, 9.39, 2.06], "Ga10": [9.65, 9.71, 4.56], "Ga11": [5.75, 0.45, 0.28], "Ga12": [3.3, 2.16, 6.96], "Ga13": [8.71, 1.4, 6.09], "Ga14": [9.72, 4.22, 1.78], "Ga15": [6.18, 3.78, 1.15], "Ga16": [8.01, 6.52, 3.33], "Ga17": [10.08, 4.19, 5.67], "Ga18": [5.25, 7.58, 8.38], "Ga19": [0.63, 6.13, 3.08], "Ga20": [3.73, 9.44, 6.24], "Ga21": [4.33, 2.37, 3.46], "Ga22": [3.18, 7.29, 1.44], "Ga23": [5.77, 1.2, 5.47], "Ga24": [9.52, 2.74, 8.77], "Ga25": [3.07, 5.84, 9.56], "Ga26": [6.02, 7.25, 0.77], "Ga27": [4.87, 4.76, 6.8], "Ga28": [2.9, 10.19, 8.76], "Ga29": [0.58, 1.2, -0.06], "Ga30": [8.49, 0.08, 9.2], "Ga31": [8.65, 1.69, 1.49], "Ga32": [2.4, 0.4, 1.94], "Ga33": [0.32, 1.85, 3.88], "Ga34": [8.45, 7.88, 9.49], "Ga35": [7.88, 5.08, 9.71], "Ga36": [0.38, 5.89, -0.16], "Ga37": [10.35, 8.97, 1.28], "Ga38": [7.83, 6.4, 6.58], "Ga39": [0.29, 7.05, 6.09], "Ga40": [1.63, 9.01, 3.83], "Ga41": [1.24, 3.59, 8.26], "Ga42": [2.48, 4.13, 1.76], "O43": [3.3, 8.77, 4.62], "O44": [4.2, 0.75, 2.54], "O45": [6.68, 0.57, 9.2], "O46": [1.09, 10.23, 9.18], "O47": [3.31, 4.25, 0.1], "O48": [1.93, 6.86, 0.17], "O49": [5.47, 10.03, 6.07], "O50": [6.59, 7.87, 9.62], "O51": [7.78, 3.4, 8.97], "O52": [6.71, 4.86, 6.34], "O53": [6.95, 1.89, 6.66], "O54": [4.81, 3.92, 2.36], "O55": [4.06, 1.87, 5.28], "O56": [8.02, 7.46, 4.92], "O57": [10.19, 2.4, 2.28], "O58": [9.59, 5.05, 0.06], "O59": [0.23, 2.86, 9.76], "O60": [0.67, 10.34, 1.18], "O61": [6.36, 7.61, 6.83], "O62": [7.96, 3.42, 1.56], "O63": [9.43, 1.32, -0.16], "O64": [10.18, 0.94, 4.99], "O65": [4.86, 3.08, 7.71], "O66": [0.5, 3.53, 4.64], "O67": [2.97, 9.03, 2.12], "O68": [3.84, 8.72, 7.99], "O69": [7.64, 7.46, 1.82], "O70": [0.21, 8.63, 5.06], "O71": [11.5, 7.93, 2.47], "O72": [10.33, 7.66, 10.18], "O73": [4.34, 5.92, 8.11], "O74": [3.88, 0.43, 10.1], "O75": [8.68, 3.15, 5.12], "O76": [9.2, 9.07, 8.25], "O77": [1.01, 7.71, 7.57], "O78": [4.12, 4.98, 5.07], "O79": [0.69, 4.83, 1.65], "O80": [2.37, 3.75, 6.66], "O81": [9.24, 1.18, 7.84], "O82": [6.21, 2.33, 4.04], "O83": [9.22, -0.9, 2.78], "O84": [6.7, 5.23, 3.6], "O85": [2.81, 5.82, 2.65], "O86": [6.5, 5.37, 0.25], "O87": [10.45, 3.56, 7.34], "O88": [1.27, 6.02, 4.84], "O89": [5.7, 9.27, 1.15], "O90": [4.94, 7.18, 2.47], "O91": [2.6, 3.2, 3.38], "O92": [2.5, 2.25, 8.68], "O93": [1.51, 0.41, 3.61], "O94": [8.66, 9.34, 0.27], "O95": [6.35, 9.35, 3.68], "O96": [9.68, 5.94, 6.08], "O97": [2.8, 0.35, 7.02], "O98": [7.14, 0.73, 1.64], "O99": [4.34, 7.11, -0.1], "O100": [8.36, 6.29, 8.43], "O101": [9.62, 5.59, 3.08], "O102": [5.41, 2.44, 10.53], "O103": [2.17, 1.97, 0.94], "O104": [1.34, 5.28, 8.9], "O105": [8.18, 10.11, 5.59], "Cu106": [0.63, 0.81, 6.64]}}, "gap_in_hse06_ev": 3.75, "gap_in_r2scan_ev": 2.52, "levels": [{"charges": "+3/+2", "above_valence_edge_in_hse06_ev": 0.72, "below_conduction_edge_in_hse06_ev": 3.03, "above_valence_edge_in_r2scan_ev": -0.55, "notes_on_hse06": ["Here a carrier lies mainly on the film's atoms beyond the defect's first neighbours at charge +3, in a trap that the film has anyway or that the defect made."]}, {"charges": "+2/+1", "above_valence_edge_in_hse06_ev": 2.1, "below_conduction_edge_in_hse06_ev": 1.65, "above_valence_edge_in_r2scan_ev": 1.28}, {"charges": "+1/0", "above_valence_edge_in_hse06_ev": null, "below_conduction_edge_in_hse06_ev": null, "notes_on_hse06": ["Here there is no value, as a carrier is spread over the cell at charge 0."]}, {"charges": "0/−1", "above_valence_edge_in_hse06_ev": null, "below_conduction_edge_in_hse06_ev": null, "notes_on_hse06": ["Here there is no value, as a carrier is spread over the cell at charge 0 and −1."]}], "vertical_levels": [{"from_charge": "+2", "to_charge": "+1", "above_valence_edge_in_hse06_ev": 3.61, "below_conduction_edge_in_hse06_ev": 0.14}, {"from_charge": "+1", "to_charge": "+2", "above_valence_edge_in_hse06_ev": 0.07, "below_conduction_edge_in_hse06_ev": 3.68}], "states_in_hse06": [{"charge": "+3", "unpaired_electrons": 2, "carriers": "some trapped elsewhere in the film", "lowest_of_the_charges_tried_at_fermi_levels": "below 0.72 eV", "formation_energy_in_r2scan_ev": -1.95, "correction_included_in_hse06_ev": 1.74, "bonds_of_the_added_Cu": "O at 1.92, O at 1.93, O at 2.09, O at 2.11 Å", "atoms_with_most_spin": [{"atom": "O48", "spin": 0.83, "from_the_added_atom_angstrom": 5.3, "bonds": "Ga at 1.90, Ga at 1.99 Å"}, {"atom": "Cu106", "spin": 0.75}], "other_minima": [{"uncorrected_energy_over_this_in_hse06_ev": 0.86, "unpaired_electrons": 0, "carriers": "on or beside the defect"}], "unpaired_electrons_tried_in_either_method": [0, 2], "starts": {"HSE06": 2, "r²SCAN": 15}, "largest_force_ev_per_angstrom": 0.014, "relaxed_positions_of_atoms_that_moved_over_0.15_angstrom": {"Ga4": [0.02, 8.46, 8.72], "Ga10": [9.49, 9.31, 4.43], "Ga18": [5.34, 7.64, 8.14], "Ga20": [3.75, 9.59, 6.16], "Ga23": [5.84, 1.28, 5.61], "Ga25": [3.38, 5.62, 9.51], "Ga29": [0.33, 1.66, 0.55], "Ga38": [7.88, 6.28, 6.7], "O46": [1.02, 10.01, 8.77], "O47": [3.48, 4.19, 0.17], "O48": [1.73, 7.25, 0.31], "O53": [7.1, 1.85, 6.78], "O56": [8.33, 7.8, 4.62], "O60": [0.76, 10.39, 0.91], "O61": [6.53, 7.59, 6.66], "O63": [9.33, 1.44, -0.12], "O64": [10.58, 1.06, 5.43], "O73": [4.53, 5.91, 8.06], "O77": [0.79, 7.33, 7.62], "O81": [9.53, 1.13, 7.84], "O83": [9.25, -0.73, 2.67], "O84": [6.79, 5.35, 3.69], "O93": [1.43, 0.41, 3.47], "O96": [9.54, 5.91, 5.93], "O97": [2.59, 0.37, 6.99], "O99": [4.12, 7.04, -0.06], "O103": [2.18, 2.11, 1.06], "O104": [1.56, 5.31, 9.16], "O105": [8.26, 10.25, 5.41], "Cu106": [0.49, 0.45, 7.17]}}, {"charge": "+2", "unpaired_electrons": 1, "carriers": "on or beside the defect", "lowest_of_the_charges_tried_at_fermi_levels": "above 0.72 eV and below 2.10 eV", "formation_energy_in_r2scan_ev": -2.49, "correction_included_in_hse06_ev": 1.03, "bonds_of_the_added_Cu": "O at 1.93, O at 1.94, O at 2.10, O at 2.11 Å", "atoms_with_most_spin": [{"atom": "Cu106", "spin": 0.74}], "unpaired_electrons_tried_in_either_method": [1], "starts": {"HSE06": 2, "r²SCAN": 11}, "largest_force_ev_per_angstrom": 0.007, "relaxed_positions_of_atoms_that_moved_over_0.15_angstrom": {"Ga4": [0.07, 8.48, 8.74], "Ga10": [9.46, 9.29, 4.46], "Ga29": [0.34, 1.63, 0.54], "Ga38": [7.86, 6.3, 6.72], "O46": [1.01, 10.07, 8.8], "O53": [7.07, 1.84, 6.77], "O56": [8.3, 7.77, 4.68], "O57": [10.27, 2.31, 2.18], "O60": [0.76, 10.36, 0.93], "O61": [6.49, 7.59, 6.73], "O63": [9.32, 1.42, -0.12], "O64": [10.54, 1.03, 5.41], "O77": [0.91, 7.47, 7.57], "O81": [9.49, 1.09, 7.84], "O83": [9.25, -0.76, 2.7], "O84": [6.74, 5.36, 3.71], "O93": [1.44, 0.4, 3.47], "O96": [9.56, 5.91, 5.99], "O97": [2.56, 0.35, 6.96], "O103": [2.18, 2.09, 1.06], "O105": [8.23, 10.24, 5.43], "Cu106": [0.46, 0.43, 7.16]}}, {"charge": "+1", "unpaired_electrons": 0, "carriers": "on or beside the defect", "lowest_of_the_charges_tried_at_fermi_levels": "above 2.10 eV", "formation_energy_in_r2scan_ev": -1.22, "correction_included_in_hse06_ev": 0.38, "bonds_of_the_added_Cu": "O at 1.90, O at 1.92 Å", "other_minima": [{"uncorrected_energy_over_this_in_hse06_ev": 0.16, "unpaired_electrons": 0}], "unpaired_electrons_tried_in_either_method": [0, 2], "starts": {"HSE06": 2, "r²SCAN": 12}, "largest_force_ev_per_angstrom": 0.012, "relaxed_positions_of_atoms_that_moved_over_0.15_angstrom": {"O64": [10.29, 0.89, 5.13], "Cu106": [0.93, 0.5, 6.33]}}, {"charge": "0", "unpaired_electrons": 1, "carriers": "some spread over the cell", "bonds_of_the_added_Cu": "O at 1.90, O at 1.92 Å", "atoms_with_most_spin": [{"atom": "Cu106", "spin": 0.02}], "other_minima": [{"uncorrected_energy_over_this_in_hse06_ev": 0.12, "unpaired_electrons": 1}], "unpaired_electrons_tried_in_either_method": [1], "starts": {"HSE06": 3, "r²SCAN": 12}, "largest_force_ev_per_angstrom": 0.023, "relaxed_positions_of_atoms_that_moved_over_0.15_angstrom": {"O64": [10.3, 0.9, 5.13], "Cu106": [0.93, 0.51, 6.33]}}, {"charge": "−1", "unpaired_electrons": 0, "carriers": "some spread over the cell", "bonds_of_the_added_Cu": "O at 1.90, O at 1.92 Å", "unpaired_electrons_tried_in_either_method": [0], "starts": {"HSE06": 2, "r²SCAN": 12}, "largest_force_ev_per_angstrom": 0.027, "relaxed_positions_of_atoms_that_moved_over_0.15_angstrom": {"O64": [10.3, 0.9, 5.13], "Cu106": [0.93, 0.5, 6.33]}}]}